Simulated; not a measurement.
{"formula": "Mg3Sn5", "space_group": "Cmmm", "property": "relaxed structure and formation energy", "method": {"name": "r²SCAN", "program": "dft", "known_error": "On alloys and other crystals with few anions or none in our tests, it missed measured formation enthalpies by 0.05 eV per atom and volumes by 1.5% on average. Its competing phases and elements may have used any of our builds. Put on one zero, their energies agreed within 0.13 meV per atom in nine of ten, but about one magnetic run in fifty ended in another state."}, "notes": ["The values with spin–orbit coupling rest on a further run, with no atom moved. All the others leave it out.", "The hull is built from a list of measured and predicted phases of these elements, in the same method. Most of those were relaxed by a learned potential and then loosely by DFT, which in a few left the potential's cell as it was.", "The states at the Fermi level are averaged over about 0.1 eV.", "A label such as Mg1 counts that element's sites, in the structure's order.", "The formation energy is relative to hcp Mg and grey Sn.", "r²SCAN puts grey tin, the reference for Sn, about 0.1 eV per atom too far below white tin, the metal (against the real difference in Mehl et al., arXiv:2010.07168). So a metal's formation energy can be about 0.1 eV too high for each Sn atom, as our fit to measured intermetallics also finds, with a wide scatter. That changes its energy above the hull only where elemental Sn is a competing phase."], "values": {"formation_energy_eV_per_atom": 0.005, "energy_above_hull_meV_per_atom": 151, "cohesive_energy_eV_per_atom": 2.67, "band_gap_eV": 0.0, "states_at_fermi_level_per_eV_per_atom": 0.42, "unenhanced_sommerfeld_coefficient_mJ_per_K2_per_mol_of_atoms": 0.98, "density_g_per_cm3": 5.62, "volume_Å3_per_atom": 24.62, "magnetic_order": "none", "formation_energy_with_spin_orbit_eV_per_atom": 0.006, "band_gap_with_spin_orbit_eV": 0.0, "states_at_fermi_level_with_spin_orbit_per_eV_per_atom": 0.42, "dimensions_of_bonding": 3, "is_polar": false, "nearest_neighbours_Å": {"Mg–Sn": 3.03}, "neighbours": {"Mg1": "8 Sn (4 at 3.08 and 4 at 3.11 Å) and 4 Mg at 3.62 Å", "Mg2": "10 Sn at 3.03 to 3.47 Å and 3 Mg (1 at 3.26 and 2 at 3.62 Å)", "Sn1": "4 Mg at 3.03 Å and 4 Sn at 3.11 Å", "Sn2": "6 Mg (2 at 3.11 and 4 at 3.47 Å) and 6 Sn (2 at 3.11 and 4 at 3.35 Å) [distorted cuboctahedron]", "Sn3": "6 Mg (2 at 3.08, 2 at 3.10 and 2 at 3.30 Å) and 5 Sn (4 at 3.35 and 1 at 3.47 Å)"}, "lowest_mixture_of_other_formulas": [{"formula": "Mg2Sn", "space_group": "Fm-3m", "share_of_atoms": 0.562, "formation_energy_eV_per_atom": -0.26, "structure_is_from": "the Materials Project"}, {"formula": "Sn", "share_of_atoms": 0.438}], "energy_above_that_mixture_meV_per_atom": 151}, "structure": {"cell": {"a": 8.387, "b": 9.208, "c": 5.101}, "sites": [["Mg", "2a", 0, 0, 0], ["Mg", "4h", 0.3057, 0, 0.5], ["Sn", "2b", 0.5, 0, 0], ["Sn", "4e", 0.25, 0.25, 0], ["Sn", "4j", 0, 0.1884, 0.5]], "relaxed_in": "r²SCAN", "before_relaxation": {"source": "a calculated one from the Alexandria database", "space_group": "Cmmm", "cell": {"a": 8.722, "b": 9.09, "c": 5.059}, "sites": [["Mg", "2a", 0, 0, 0], ["Mg", "4h", 0.2834, 0, 0.5], ["Sn", "2b", 0.5, 0, 0], ["Sn", "4e", 0.25, 0.25, 0], ["Sn", "4j", 0, 0.2145, 0.5]]}}, "notes_on_the_results": {"notes": ["DFT reaches this structure both by itself and after a learned potential has taken the relaxation's first steps. No distortion of lower symmetry was looked for, except any that an order of spins or orbitals brings, so the crystal may be unstable against one.", "Another structure of this formula, one built by analogy with a form of Sr₃Sn₅, in space group Cmmm too but with its atoms arranged differently, lies 11 meV per atom above the crystal.", "No lower state came from starting with parallel or opposed spins."]}, "run_times": {"relaxation_and_ground_state": ["The learned potential PET-MAD, first guess at the structure, which DFT may not use (8 atoms): 11 s on 4 vCPUs (Intel Xeon).", "r²SCAN single point, 12 runs (8 atoms): from 8 s (160 k-points, light settings) to 21 s (160 k-points, spin-polarised, light settings) on 4 vCPUs (AMD EPYC), summing to 2.8 min.", "r²SCAN single point, 4 runs (16 atoms, spin-polarised, light settings): from 8 s (80 k-points) to 12 s (96 k-points) on 16 vCPUs (AMD EPYC), summing to 39 s.", "r²SCAN relaxation, 4 runs (8 atoms): from 9 s (200 k-points, 7 steps) to 21 s (448 k-points, 11 steps) on 16 vCPUs (AMD EPYC), summing to 54 s.", "r²SCAN relaxation (8 atoms, 72 k-points, 7 steps): 16 s on 4 vCPUs (AMD EPYC).", "r²SCAN single point with band energies (8 atoms, 250 k-points, bands at 185 k-points): 9 s on 16 vCPUs (AMD EPYC).", "r²SCAN single point with density of states (8 atoms, 108 k-points, 864-point k-mesh for the density of states): 10 s on 16 vCPUs (AMD EPYC).", "r²SCAN+SOC single point with density of states (8 atoms, 108 k-points, 864-point k-mesh for the density of states): 20 s on 16 vCPUs (AMD EPYC).", "Together these used 48 vCPU-minutes."]}}